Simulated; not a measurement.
{"formula": "Ti2TaW", "space_group": "Imma", "property": "plasma frequency and Fermi velocity", "method": {"name": "r²SCAN", "program": "The DFT code and BoltzTraP2 26.3.1", "known_error": "In our tests on 28 metals, its plasma frequencies missed the measured ones by 13% in the median and were mostly too high, most of all in the magnets Fe and FeSn, at 1.7 and 2.6 times the measured."}, "notes": ["BoltzTraP2 interpolated the bands from 1734 irreducible k-points. The sums over the Fermi surface are at 300 K, without spin–orbit coupling. The plasma frequency is Drude's, unscreened. All electrons are taken to have one mean free path λ, which isn't calculated. Correlations that make electrons heavier are left out.", "These are the figures of the magnetic order that is given, and can change much with that order.", "The remaining notes are on the crystal's structure and ground state.", "r²SCAN can give a metal moments that are too large, or that the real one lacks, and can choose the wrong order."], "caution": "The crystal's structure or ground state is in some doubt; see the notes after the results.", "values": {"plasma_frequency_eV": 4.94, "rms_fermi_velocity_1e5_m_per_s": 3.5, "resistivity_times_mean_free_path_1e-16_ohm_m2": 7.6, "lowest_plasma_frequency_eV": 3.45, "highest_plasma_frequency_eV": 5.61, "resistivity_times_mean_free_path_along_best_axis_1e-16_ohm_m2": 5.98, "resistivity_times_mean_free_path_along_worst_axis_1e-16_ohm_m2": 14.6, "spin_polarisation_of_current_percent": 10}, "structure": {"cell": {"a": 4.541, "b": 4.594, "c": 13.061}, "sites": [["Ti", "4e", 0, 0.25, 0.1799], ["Ti", "4e", 0, 0.25, 0.6825], ["Ta", "4e", 0, 0.25, 0.9412], ["W", "4e", 0, 0.25, 0.4412]], "relaxed_in": "r²SCAN", "starting_structure": "a calculated one from the Alexandria database"}, "ground_state": {"method": "r²SCAN", "program": "dft", "energy_above_hull_meV_per_atom": 106, "magnetic_order": "ferromagnetic", "kind_of_order_is_decided_in_this_method": false}, "notes_on_the_results": {"notes": ["The plasma frequency is 5.61 eV along b, 5.46 along a and 3.45 along c, with a root mean square of 4.94.", "The resistivity times λ is 5.98 × 10⁻¹⁶ Ω m² along b, 6.29 along a and 14.6 along c, with a harmonic mean of 7.60.", "The mean plasma frequency is 3.67 eV for the majority spin and 3.30 eV for the minority spin, which add in squares. In these sums the two spins have 0.70 and 0.59 states per eV and atom, with root-mean-square velocities of 3.53 and 3.47 × 10⁵ m/s. With one relaxation time, the current's spin polarisation is 10%, in favour of the majority spin.", "The remaining notes are on the crystal's structure and ground state.", "The crystal's relaxation began in space group C2/m with 8 atoms in the primitive cell, and ended within 0.03 Å of the higher symmetry of space group Imma.", "The magnetic order is undecided, since the lowest states are too close to rank with confidence."]}, "run_times": {"this_property": ["r²SCAN single point with band energies, 9 runs (8 atoms, 720 k-points, spin-polarised): from 13 s (bands at 98 k-points) to 42 s (bands at 258 k-points) on 16 vCPUs, summing to 4.4 min.", "BoltzTraP2, band interpolation and Boltzmann transport, 4 runs (8 atoms): from 6 s (18 bands, 98 irreducible k-points) to 24 s (19 bands, 1,734 irreducible k-points) on 4 vCPUs (AMD EPYC), summing to 47 s.", "Together these used 73 vCPU-minutes."]}}